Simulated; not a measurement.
{"formula": "NaI·2H2O", "space_group": "P-1", "property": "phonon spectrum", "method": {"name": "harmonic phonons by finite displacements in r²SCAN+rVV10", "program": "The DFT code for the forces and phonopy 4.13 for the interpolation, with our own scripts for the force constants and sums", "known_error": "In our tests of r²SCAN on insulators without moments, the highest optical frequency at Γ, without any longitudinal shift, was typically 1.3% from the measured one (91 crystals) and the entropy at 298 K 1.2% (62), with nine in ten within about 6 and 4%, but one soft polar mode was 30% too low."}, "notes": ["The force constants are from frozen waves at 8 distinct wavevectors, on a superlattice that is at least 11 Å across.", "The LO–TO splitting is from Born charges and ε∞ found by perturbation theory with r²SCAN.", "The optical frequencies at Γ are without the shift of the longitudinal modes.", "The sums over the modes are given whether or not the crystal survives to each temperature, and leave out anharmonicity and thermal expansion.", "An instability between the calculated wavevectors could be missed, as could a weak one to a uniform strain.", "The Debye temperature is that of a Debye spectrum with the same mean frequency, and can lie far from the usual one, which rests on the sound waves.", "The dispersion's lines are in the reciprocal axes of the conventional cell, and run from Γ up to the wave that doubles the primitive cell. A point with * is interpolated, which is least sure for the lowest branches, and can make a real mode imaginary. At ζ = 0 the longitudinal modes have their shift for that direction.", "Wavevectors q are in the reciprocal axes of the conventional cell.", "The values leave out spin–orbit coupling.", "The remaining notes are on the crystal's structure and ground state.", "The gap in r²SCAN+rVV10 is typically 20 to 30% too narrow, by our tests.", "With spin–orbit coupling a gap in r²SCAN+rVV10 is usually too narrow, so it needn't be nearer the real one than the gap without."], "caution": "Some of these results are doubtful; see the notes after them.", "values": {"has_imaginary_modes": false, "highest_frequency_cm-1": 3657, "optical_frequencies_at_gamma_cm-1": [45, 57, 64, 79, 87, 100, 106, 126, 132, 141, 149, 163, 165, 188, 208, 217, 217, 236, 251, 279, 281, 383, 408, 442, 460, 469, 486, 519, 529, 562, 589, 603, 632, 1611, 1627, 1630, 1642, 3526, 3527, 3534, 3546, 3572, 3585, 3624, 3636], "highest_longitudinal_frequency_at_gamma_cm-1": 3657, "frequencies_at_zone_boundary_cm-1": {"q = (0, 0, 1/2)": [29, 32, 46, 48, 55, 66, 80, 89, 96, 108, 128, 134, 140, 149, 159, 170, 188, 209, 217, 217, 238, 252, 279, 283, 383, 410, 439, 454, 481, 485, 525, 531, 554, 591, 599, 641, 1618, 1622, 1634, 1648, 3528, 3528, 3542, 3543, 3572, 3590, 3623, 3654], "q = (1/2, 0, 0)": [30, 37, 45, 47, 53, 60, 83, 85, 98, 104, 134, 134, 138, 141, 159, 166, 191, 210, 211, 224, 241, 244, 282, 283, 382, 394, 440, 455, 497, 504, 534, 540, 549, 557, 628, 633, 1619, 1627, 1632, 1644, 3529, 3533, 3537, 3546, 3572, 3600, 3626, 3635], "q = (0, 1/2, 1/2)": [31, 43, 47, 48, 57, 66, 68, 93, 97, 107, 126, 134, 138, 150, 161, 165, 187, 207, 217, 223, 240, 251, 279, 281, 385, 401, 433, 471, 481, 494, 537, 543, 559, 578, 599, 647, 1610, 1627, 1635, 1644, 3526, 3537, 3539, 3548, 3572, 3603, 3626, 3635], "q = (1/2, 1/2, 0)": [35, 39, 50, 51, 52, 52, 87, 88, 95, 97, 133, 134, 139, 140, 158, 174, 190, 208, 212, 225, 242, 245, 281, 282, 386, 406, 445, 466, 497, 503, 520, 542, 557, 587, 600, 633, 1612, 1630, 1632, 1643, 3526, 3530, 3544, 3546, 3572, 3594, 3624, 3639], "q = (1/2, 1/2, 1/2)": [35, 35, 51, 51, 56, 58, 82, 84, 94, 106, 131, 131, 139, 143, 160, 168, 191, 206, 213, 224, 242, 244, 282, 284, 379, 393, 446, 452, 487, 505, 530, 530, 549, 587, 617, 627, 1617, 1629, 1634, 1648, 3530, 3532, 3539, 3551, 3572, 3588, 3625, 3641], "q = (1/2, 0, 1/2)": [35, 41, 43, 53, 58, 60, 81, 84, 97, 98, 132, 135, 140, 141, 156, 170, 194, 209, 210, 224, 241, 245, 282, 284, 381, 405, 435, 472, 486, 509, 538, 549, 554, 555, 623, 632, 1611, 1624, 1633, 1643, 3527, 3533, 3538, 3550, 3572, 3597, 3626, 3632], "q = (0, 1/2, 0)": [37, 37, 43, 51, 57, 66, 68, 94, 102, 104, 124, 131, 141, 148, 161, 170, 186, 208, 217, 219, 242, 251, 280, 280, 378, 392, 450, 455, 476, 491, 532, 540, 562, 568, 609, 648, 1619, 1619, 1637, 1648, 3528, 3533, 3541, 3547, 3572, 3592, 3625, 3646]}, "dispersion_cm-1": {"(ζ, 0, 0)": {"ζ = 0": [0, 0, 0, 45, 57, 64, 86, 87, 100, 113, 126, 132, 141, 149, 165, 166, 188, 212, 217, 218, 236, 251, 279, 285, 383, 411, 442, 460, 482, 486, 519, 538, 562, 595, 632, 633, 1615, 1627, 1632, 1642, 3527, 3528, 3539, 3546, 3572, 3608, 3624, 3638], "ζ = 1/4*": [19, 26, 40, 47, 58, 61, 82, 91, 96, 103, 127, 132, 141, 147, 155, 174, 188, 213, 213, 224, 238, 248, 280, 284, 383, 401, 440, 460, 488, 496, 523, 537, 559, 578, 630, 635, 1616, 1629, 1631, 1643, 3528, 3530, 3538, 3546, 3572, 3603, 3626, 3637], "ζ = 1/2": [30, 37, 45, 47, 53, 60, 83, 85, 98, 104, 134, 134, 138, 141, 159, 166, 191, 210, 211, 224, 241, 244, 282, 283, 382, 394, 440, 455, 497, 504, 534, 540, 549, 557, 628, 633, 1619, 1627, 1632, 1644, 3529, 3533, 3537, 3546, 3572, 3600, 3626, 3635]}, "(0, ζ, 0)": {"ζ = 0": [0, 0, 0, 45, 57, 64, 79, 87, 100, 119, 126, 132, 143, 149, 163, 165, 188, 208, 217, 219, 241, 251, 279, 281, 383, 415, 442, 462, 479, 486, 519, 539, 562, 592, 611, 632, 1613, 1627, 1630, 1642, 3527, 3531, 3541, 3546, 3572, 3590, 3624, 3649], "ζ = 1/4*": [20, 21, 41, 47, 55, 61, 76, 89, 102, 114, 126, 131, 142, 149, 161, 169, 187, 208, 217, 219, 241, 251, 279, 281, 380, 404, 445, 460, 477, 491, 524, 538, 561, 582, 609, 641, 1614, 1625, 1633, 1645, 3528, 3532, 3541, 3547, 3572, 3591, 3624, 3648], "ζ = 1/2": [37, 37, 43, 51, 57, 66, 68, 94, 102, 104, 124, 131, 141, 148, 161, 170, 186, 208, 217, 219, 242, 251, 280, 280, 378, 392, 450, 455, 476, 491, 532, 540, 562, 568, 609, 648, 1619, 1619, 1637, 1648, 3528, 3533, 3541, 3547, 3572, 3592, 3625, 3646]}, "(0, 0, ζ)": {"ζ = 0": [0, 0, 0, 45, 57, 64, 79, 87, 105, 122, 126, 132, 141, 149, 163, 165, 188, 209, 217, 219, 237, 251, 279, 283, 383, 412, 442, 463, 471, 486, 519, 532, 562, 590, 605, 632, 1616, 1627, 1634, 1642, 3527, 3528, 3540, 3546, 3572, 3588, 3624, 3654], "ζ = 1/4*": [18, 20, 41, 46, 54, 60, 80, 87, 106, 114, 127, 133, 140, 149, 160, 169, 189, 209, 217, 218, 238, 251, 279, 283, 382, 411, 440, 460, 473, 487, 522, 532, 558, 590, 602, 637, 1616, 1627, 1632, 1646, 3528, 3528, 3541, 3545, 3572, 3589, 3623, 3654], "ζ = 1/2": [29, 32, 46, 48, 55, 66, 80, 89, 96, 108, 128, 134, 140, 149, 159, 170, 188, 209, 217, 217, 238, 252, 279, 283, 383, 410, 439, 454, 481, 485, 525, 531, 554, 591, 599, 641, 1618, 1622, 1634, 1648, 3528, 3528, 3542, 3543, 3572, 3590, 3623, 3654]}}, "density_of_states": {"bin_width_cm-1": 200, "percent_of_modes": [35, 17, 18, 4, 0, 0, 0, 0, 8, 0, 0, 0, 0, 0, 0, 0, 0, 12, 5]}, "mean_frequency_cm-1": 930, "mean_frequency_by_element_cm-1": {"Na": 174, "O": 352, "H": 1625, "I": 58}, "debye_temperature_of_the_mean_frequency_K": 1783, "widest_gap_cm-1": 1876, "branch_groups": [{"branches": 16, "range_cm-1": [0, 176], "kinetic_energy_percent": {"O": 37, "I": 37, "Na": 19}}, {"branches": 1, "range_cm-1": [186, 194], "kinetic_energy_percent": {"O": 58, "Na": 35}}, {"branches": 3, "range_cm-1": [206, 227], "kinetic_energy_percent": {"O": 63, "Na": 30}}, {"branches": 2, "range_cm-1": [236, 252], "kinetic_energy_percent": {"O": 60, "Na": 31}}, {"branches": 2, "range_cm-1": [278, 287], "kinetic_energy_percent": {"O": 47, "Na": 46}}, {"branches": 1, "range_cm-1": [378, 386], "kinetic_energy_percent": {"H": 90}}, {"branches": 5, "range_cm-1": [392, 510], "kinetic_energy_percent": {"H": 93}}, {"branches": 6, "range_cm-1": [518, 648], "kinetic_energy_percent": {"H": 94}}, {"branches": 4, "range_cm-1": [1610, 1648], "kinetic_energy_percent": {"H": 93}}, {"branches": 4, "range_cm-1": [3524, 3557], "kinetic_energy_percent": {"H": 96}}, {"branches": 1, "range_cm-1": [3571, 3573], "kinetic_energy_percent": {"H": 93}}, {"branches": 3, "range_cm-1": [3585, 3657], "kinetic_energy_percent": {"H": 93}}], "zero_point_energy_meV_per_atom": 172.9, "vibrational_free_energy_meV_per_atom": {"50 K": 172, "100 K": 169, "200 K": 156, "298 K": 137, "600 K": 47, "1000 K": -116}, "vibrational_entropy_J_per_K_mol_atoms": {"50 K": 3.5, "100 K": 8.3, "200 K": 16.2, "298 K": 22.0, "600 K": 34.1, "1000 K": 44.0}, "isochoric_heat_capacity_J_per_K_mol_atoms": {"50 K": 5.0, "100 K": 9.0, "200 K": 13.5, "298 K": 15.8, "600 K": 18.5, "1000 K": 20.4}, "isochoric_specific_heat_at_298_K_J_per_g_K": 0.679, "mean_on_site_force_constant_N_per_m": {"Na": 51, "O": 554, "H": 270, "I": 34}, "rms_displacement_along_one_axis_at_298_K_Å": {"Na": 0.192, "O": 0.2, "H": 0.257, "I": 0.186}, "rms_displacement_along_one_axis_at_0_K_Å": {"Na": 0.077, "O": 0.084, "H": 0.163, "I": 0.053}, "rms_displacement_by_axis_at_298_K_Å": {"Na": {"a": 0.184, "b": 0.189, "c": 0.199}, "O": {"a": 0.198, "b": 0.212, "c": 0.2}, "H": {"a": 0.261, "b": 0.275, "c": 0.249}, "I": {"a": 0.203, "b": 0.183, "c": 0.174}}}, "measured": ["Measured: standard entropy 196 J/(mol K) for NaI(H2O)2 (298 K).", "Measured: standard entropy 196 J/(mol K) for NaI(H2O)2, or 24.5 J/(K·mol of atoms) (298 K).", "Measured: standard entropy 24.5 J/(K·mol of atoms) (298 K)."], "structure": {"cell": {"a": 5.857, "b": 7.066, "c": 7.076, "alpha": 109.6, "beta": 98.53, "gamma": 114.44}, "sites": [["Na", "2i", 0.1815, 0.3588, 0.0176], ["O", "2i", 0.2172, 0.7195, 0.2126], ["O", "2i", 0.3802, 0.5133, 0.7894], ["H", "2i", 0.2049, 0.7603, 0.3552], ["H", "2i", 0.2862, 0.3893, 0.6453], ["H", "2i", 0.34, 0.6322, 0.7825], ["H", "2i", 0.3861, 0.8458, 0.2298], ["I", "2i", 0.1318, 0.8768, 0.7223]], "relaxed_in": "r²SCAN+rVV10", "starting_structure": "a measured one from the Crystallography Open Database"}, "ground_state": {"method": "r²SCAN+rVV10", "program": "dft", "energy_above_hull_meV_per_atom": 0, "magnetic_order": "none"}, "notes_on_the_results": {"notes": ["The zone's boundary is listed only where a wave doubles the cell. The softest mode there has 68% of its kinetic energy on I, 18% on O and 12% on Na, and moves the atoms mostly along a.", "The displacements are rough, since they rest on long waves that slide layers, chains or molecules past one another."]}, "run_times": {"this_property": ["r²SCAN+rVV10 single point, 217 runs: from 5 s (16 atoms, 4×4×4 k-mesh) to 16 s (32 atoms, 32 k-points) on 16 vCPUs, summing to 37 min.", "r²SCAN DFPT permittivity and Born charges with their ground state (16 atoms, 48 k-points, further k-points of its own for the field's response): 15 s on 16 vCPUs (AMD EPYC).", "phonopy, phonon spectrum and thermal properties from given force constants (16 atoms): 7 s on 4 vCPUs (AMD EPYC).", "phonopy, phonon density of states from given force constants (16 atoms): 4 s on 4 vCPUs (AMD EPYC).", "phonopy, phonon dispersion from given force constants (16 atoms): 2 s on 4 vCPUs (AMD EPYC).", "Together these used 10 vCPU-hours."]}}